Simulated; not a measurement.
{"formula": "Bi2Sn5S8", "space_group": "P-3m1", "property": "Seebeck coefficient against doping and temperature", "of": {"carriers": "holes"}, "method": {"name": "Boltzmann equation at a constant relaxation time, on HSE06's bands with spin–orbit coupling, as our own script fitted them to its levels and r²SCAN's", "program": "The DFT code and BoltzTraP2 26.3.1", "known_error": "In our tests on five undoped semimetals at 300 K, it had the wrong sign in two, and missed the measured coefficients by 8 to 79 μV/K, while it gave another, Fe₂VAl, a false gap of about 1 eV. In later tests with the DFT code on ScAs and WSi₂, whose bands overlap by over 1 eV, it had the right signs, and missed their small coefficients by up to 7 μV/K. Our only test on a doped crystal whose bands overlap by over 0.1 eV in r²SCAN was Cu₃SbSe₄, which is really a semiconductor, and there it missed measured coefficients by up to 370 μV/K. Our checks add no k-points between the lines that a note describes, so a value can occasionally be off by several times what they show, above all where many bands cross near an edge, as in a supercell."}, "notes": ["Each mass is that of one parabolic band with as many holes and the same conductivity or Seebeck coefficient. Those are of the holes alone, and count the undoped crystal's own among them.", "While one sign of carrier conducts, the coefficient depends on how the relaxation time changes with energy, and not on its length. The second set of values has scattering in proportion to the density of states, which in doped crystals missed measurements by more, nearly always falling short, and sometimes had the wrong sign. Among undoped semimetals it had the measured sign in CoSi, NbP, NbAs, TaAs and ScAs, but on r²SCAN's bands not in Fe₂VAl.", "Doping only moves the Fermi level in the static crystal's bands, which is crude at 10²¹ per cm³. Phonon drag and polarons are left out, and whether the crystal can be so doped or so heated isn't calculated."], "caution": "Some of these results are doubtful; see the notes after them.", "structure": {"cell": {"a": 4.063, "c": 26.067}, "sites": [["Bi", "2c", 0, 0, 0.3942], ["Sn", "1a", 0, 0, 0], ["Sn", "2d", "1/3", "2/3", 0.1293], ["Sn", "2d", "1/3", "2/3", 0.741], ["S", "2c", 0, 0, 0.1935], ["S", "2d", "1/3", "2/3", 0.3223], ["S", "2d", "1/3", "2/3", 0.5524], ["S", "2d", "1/3", "2/3", 0.9355]], "relaxed_in": "r²SCAN+rVV10", "starting_structure": "a calculated one, made by putting other elements into a structure from the Materials Project or the Crystallography Open Database and relaxing it with the learned potential PET-OMat"}, "values": {"net_doping_per_cm3": [1e+18, 1e+19, 1e+20, 1e+21], "seebeck_coefficient_microvolt_per_K": {"300 K": [72, 78, 73, 12], "600 K": [75, 82, 106, 32], "900 K": [67, 73, 107, 56]}, "seebeck_coefficient_with_scattering_by_density_of_states_microvolt_per_K": {"300 K": [56, 58, 52, -5], "600 K": [21, 28, 58, -2], "900 K": [0, 5, 38, 5]}, "seebeck_coefficient_by_axis_microvolt_per_K": {"a": {"300 K": [66, 77, 82, 12], "600 K": [71, 79, 114, 33], "900 K": [64, 71, 110, 57]}, "c": {"300 K": [93, 85, 21, 5], "600 K": [104, 98, 50, null], "900 K": [97, 94, 65, null]}}, "conductivity_over_relaxation_time_1e18_per_ohm_m_s": {"300 K": [3.2, 3.5, 7.7, 42], "600 K": [5.3, 5.5, 8.5, 42], "900 K": [7.6, 7.7, 10, 40]}, "conductivity_over_relaxation_time_by_axis_1e18_per_ohm_m_s": {"a": {"300 K": [3.8, 4.1, 9.7, 62], "600 K": [6.9, 7.2, 11, 61], "900 K": [10, 11, 14, 59]}, "c": {"300 K": [2.0, 2.2, 3.6, 2.4], "600 K": [2.0, 2.1, 3.0, null], "900 K": [1.9, 2.0, 2.5, null]}}, "undoped_seebeck_coefficient_microvolt_per_K": {"300 K": 71, "600 K": 74, "900 K": 66}, "undoped_seebeck_coefficient_with_scattering_by_density_of_states_microvolt_per_K": {"300 K": 55, "600 K": 21, "900 K": 0}, "undoped_seebeck_coefficient_by_axis_microvolt_per_K": {"a": {"300 K": 65, "600 K": 70, "900 K": 64}, "c": {"300 K": 94, "600 K": 105, "900 K": 97}}, "undoped_conductivity_over_relaxation_time_1e18_per_ohm_m_s": {"300 K": 3.2, "600 K": 5.3, "900 K": 7.6}, "undoped_conductivity_over_relaxation_time_by_axis_1e18_per_ohm_m_s": {"a": {"300 K": 3.8, "600 K": 6.9, "900 K": 10}, "c": {"300 K": 2.0, "600 K": 2.0, "900 K": 1.9}}, "undoped_carriers_of_each_sign_per_cm3": {"300 K": 2.5e+19, "600 K": 5e+19, "900 K": 7.8e+19}, "fermi_level_below_the_valence_band_top_eV": {"300 K": [0.04, 0.05, 0.11, 0.46], "600 K": [0.04, 0.04, 0.11, 0.45], "900 K": [0.03, 0.04, 0.09, 0.43]}, "conductivity_mass_in_electron_masses": {"300 K": [0.3, 0.31, 0.38, 0.67], "600 K": [0.38, 0.39, 0.42, 0.68], "900 K": [0.44, 0.44, 0.47, 0.7]}, "seebeck_mass_in_electron_masses": {"300 K": [0.55, 0.56, 0.59, 0.41], "600 K": [0.6, 0.6, 0.62, 0.54], "900 K": [0.63, 0.63, 0.64, 0.64]}, "highest_power_factor_over_relaxation_time_1e10_W_per_m_K2_s": {"300 K": 4.3, "600 K": 12, "900 K": 19}, "doping_at_that_power_factor_per_cm3": {"300 K": 4e+20, "600 K": 3e+20, "900 K": 3e+20}, "seebeck_coefficient_at_that_power_factor_microvolt_per_K": {"300 K": 44, "600 K": 87, "900 K": 99}, "with_a_coefficient_of_at_least_100_microvolt_per_K": {"highest_power_factor_over_relaxation_time_1e10_W_per_m_K2_s": {"600 K": 11, "900 K": 19}, "doping_at_that_power_factor_per_cm3": {"600 K": 2e+20, "900 K": 3e+20}, "seebeck_coefficient_at_that_power_factor_microvolt_per_K": {"600 K": 101, "900 K": 100}}, "overlap_of_these_bands_eV": 0.09}, "ground_state": {"method": "r²SCAN+rVV10", "program": "dft", "energy_above_hull_meV_per_atom": 72, "magnetic_order": "none"}, "notes_on_the_results": {"notes": ["The bands are r²SCAN's, corrected by a fit to HSE06's own levels at 46 k-points. Near the edges the fit misses a point that is left out of it by about 8 meV, on average.", "The bands have an overlap of 0.09 eV, against an overlap of 0.14 eV in r²SCAN with spin–orbit coupling. A narrow gap or an overlap can change much with the method, and these results with it. HSE06 was made self-consistent on a thin k-mesh, which can widen a narrow gap by about 0.05 eV.", "The sums count the calculated bands' states within 1.2 eV of the band edges, with BoltzTraP2's limit on the Fermi function's argument (fd._FD_XMAX) set to 60. For the second set, our script finds the mean squared velocity at each energy in bins of 0.005 meV, on up to eight randomly shifted k-meshes.", "BoltzTraP2 interpolated the bands from 755 k-points that symmetry leaves distinct, and misses further points near the edges by about 1 meV. The crystal's lattice planes lie up to 26.1 Å apart, so each k-point near a band edge was put on a line of 16 across the zone, at right angles to those planes. As a check, the sums were repeated with lines of half as many, and with a Fourier series that is smoother from one line to the next, and on a coarser mesh of the interpolated bands, each time with other random shifts. That changes the given tables of Seebeck coefficients and conductivities by 4% or less, with a coefficient's size taken as at least 86 μV/K and at most 500. Any that it changes by over 5%, or doesn't give, is null, as is an axis's coefficient wherever its conductivity is. So is any mass or power factor that rests on one, or itself changes by over 10%, or whose best doping isn't settled.", "If the real crystal has a gap, even HSE06 may leave it too narrow or closed, since the structure was relaxed without one, which can move the bonds that set it.", "The undoped crystal's own electrons and holes change the coefficient by 10 μV/K or more up to 10¹⁹ per cm³ at 300 K, up to 10²⁰ at 600 K and up to 10²⁰ at 900 K, and the second set's often at heavier doping and lower temperature too. Those values hang on the overlap, and on giving electrons and holes the same relaxation time.", "The undoped values hang on the overlap, and the coefficient above all on the assumption that electrons and holes have the same relaxation time.", "The values without an axis are for grains of all orientations side by side. It can conduct under 5% as well along c as it does at best, so the coefficient there is of little use, and a few carriers of the other sign can set it.", "The highest power factor is sought among the dopings of 10¹⁷ to 10²¹ per cm³ that give the coefficient the carriers' own sign, and leave the Fermi level within 0.5 eV of the overlap. At 300, 600 and 900 K its coefficient is under 100 μV/K in size, so the carriers' own conduction of heat would leave a poor thermoelectric.", "The remaining notes are on the crystal's structure and ground state.", "The ground state's bands, in r²SCAN+rVV10, touch or overlap only slightly, and that functional can close a real gap.", "Spin–orbit coupling takes the ground state's density of states at the Fermi level from 0.01 to 0.06 per eV per atom."]}, "run_times": {"this_property": ["r²SCAN single point (15 atoms, 36 k-points): 7 s on 4 vCPUs (Intel Xeon).", "r²SCAN single point (15 atoms, 288 k-points): 5 s on 16 vCPUs (AMD EPYC).", "r²SCAN single point with band energies, 2 runs (15 atoms, 144 k-points): 9 s (bands at 35 k-points) and 11 s (bands at 104 k-points) on 16 vCPUs (AMD EPYC).", "r²SCAN+SOC single point with band energies, 7 runs (15 atoms, 200 k-points): from 14 s (bands at 4 k-points) to 77 s (bands at 59 k-points) on 16 vCPUs, summing to 4.8 min.", "Gaussian-process model of a hybrid's correction to the bands, 4 runs: 1 s each on 4 vCPUs (Intel Xeon), summing to 4 s.", "HSE06+SOC single point with band energies, 4 runs (15 atoms, 16 k-points, light settings): from 78 s (bands at 9 k-points) to 1.9 min (bands at 12 k-points) on 32 vCPUs (AMD EPYC), summing to 6.6 min.", "r²SCAN+SOC single point with band energies, 7 runs (15 atoms, 200 k-points): from 54 s to 2.9 min (both of those: bands at 90 k-points) on 16 vCPUs (Intel Xeon), summing to 14 min.", "BoltzTraP2, band interpolation and Boltzmann transport, 4 runs (15 atoms, 7 bands): from 9 s (383 irreducible k-points) to 66 s (755 irreducible k-points) on 4 vCPUs (AMD EPYC), summing to 2.9 min.", "Together these used 9.0 vCPU-hours."]}}